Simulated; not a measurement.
{"molecule": "YMe2(OH)", "what": "How hydroxodimethylyttrium ionises, takes up an electron and breaks into ions, in the gas", "formula": "C2H7OY", "ligands": {"Me": "methyl", "OH": "hydroxo"}, "about": "Each species is calculated as one molecule in vacuum, in its lowest form found. Molecules are chosen to fill series, and some have never been made.", "series": ["The ions of MMe2(OH), in the gas", "The ions of Y(OH)X2, in the gas", "The ions of YMe₃₋ₙ(OH)ₙ, in the gas", "Ions by the loss of Me from MMe2(OH), in the gas", "Ions by the loss of X from Y(OH)X2, in the gas", "Ions by the loss of OH from MMe2(OH), in the gas", "Ions by the loss of OH from Y(OH)X2, in the gas"], "method": {"program": "PySCF 2.15.1, with density fitting. Our own code converges most of its orbitals, by direct minimisation, moves the atoms, and does some of its sums in a faster order.", "structures": "Relaxed in ωB97X-D3(BJ) and def2-TZVP (def2-SVP on C and H past 12 atoms), with core potentials beyond Kr, and with diffuse s and p functions for an anion. Differences of its forces gave the harmonic vibrations. Hirshfeld's charges and spins rest on spherical, spin-restricted Hartree–Fock atoms in their ground configurations, with fractional fillings.", "search": "A neutral's shapes, conformers and spins were searched with the learned potential OrbMol-v2, and then with DFT. Each ion was relaxed in its likely spins, first in def2-SVP, from the neutral's structure, from forms that the potential proposed and, with up to 8 atoms, from stretched and bent ones. It's the lowest form that any start reached, even if its bonds changed. Other isomers weren't searched for, and may lie lower.", "energies": "Differences of single points on those structures, with all electrons and scalar relativity (X2C), in x2c-TZVPPall with diffuse s, p and d functions (on H, x2c-TZVPall with a diffuse s). Each electronic state is the lowest found in ωB97X-D3(BJ), and the other methods start from it. Open shells are unrestricted, and so is a singlet where that was found to lower it. The main method is ωB97M-V, whose VV10 term is added after convergence, and B2GP-PLYP is a double hybrid. Each species has the spin that is lowest in ωB97M-V, unless all three other functionals put another lower. PBE0, and r²SCAN more so, tend to spread a hole or an extra electron too widely, which makes such ions too stable. An anion counts only if it holds its electron, in ωB97M-V and at its own structure, since the energy of one that doesn't depends on the basis.", "CCSD(T)": "On BHandHLYP's determinant of the same state, in x2c-QZVPPall with diffuse s to f functions (on H, x2c-TZVPPall with diffuse s and p). The empty orbitals are cut to the natural ones with fillings over about 10⁻⁴, and MP2 adds the rest. The valence is correlated, with the outer core of groups 1 to 12 and the filled d shell of groups 13 and 14. It isn't extrapolated to a complete basis.", "shared_terms": "Every method's value includes the same spin–orbit shift, from two-component X2C with Boettger's screening, in a split-valence basis, with 30% exact and 70% non-collinear Slater exchange, whose spin part is scaled where a transition metal's spin would otherwise change. In tests that scaling itself lowered a state by up to 0.14 eV (2% of an ionisation energy), and which states had it isn't recorded. The shift can also miss much of a degenerate level's lowering, which matters most in small radicals of heavy metals. Adiabatic values and thresholds are for 0 K, with the same unscaled zero-point energies. Vertical ones have none. An affinity is positive where the anion lies below the neutral.", "neutrals_whose_search_was_refined_in_PBE0-D3(BJ)_in_dft": ["YMe2(OH)", "CH3", "YMe2", "OH"]}, "checks_against_measurements": ["On 24 measured vertical ionisation energies of transition metals' compounds (d⁰ and d¹⁰ halides and oxides, metallocenes and two carbonyls), ωB97M-V is off by a mean of 0.22 eV (2.3%), which passes the limit of 5% that was set beforehand, as do its trends. It had no case like this one, so this counts as unchecked.", "On 23 measured adiabatic ionisation energies of transition metals' compounds (small oxides, carbonyls, Cp compounds and three monofluorides), ωB97M-V is off by a mean of 0.22 eV (2.9%), which passes the limit of 5% that was set beforehand, as do its trends. It had no case like this one, so this counts as unchecked.", "On 36 measured adiabatic electron affinities of transition metals' compounds (mostly oxides and carbonyls, with only two halides), ωB97M-V is off by a mean of 0.20 eV (9.8%), which passes the limit of 12% that was set beforehand, as do its trends. It had no case like this one, so this counts as unchecked.", "On 14 measured vertical detachment energies (two thirds of them of metal halides' closed-shell anions), ωB97M-V is off by a mean of 0.13 eV (2.7%), but that is too few to judge. It gave no value for 1 more. Its mean signed error is -2.0%, and its largest is 0.22 eV. Its differences between related molecules are 17% off, and 5 of the 5 that are clearly not zero have the right sign. The other methods' mean errors are PBE0-D3(BJ) 11.1% on 14, r²SCAN-D4 15.0% on 14, B2GP-PLYP-D3(BJ) 5.4% on 14, CCSD(T) 1.2% on 14.", "On 16 measured thresholds of dissociative ionisation (of halomethanes, three hydrides and three carbonyls), ωB97M-V is off by a mean of 0.25 eV (2.1%), which passes the limit of 3% that was set beforehand, as do its trends. It had no case like this one, so this counts as unchecked.", "Vertical affinities and the other thresholds have no check of their own."], "check_of_the_search": "120 of these molecules, of up to 25 atoms, were drawn at random and calculated again from other starts, with twice the search. Of 63 main-group ones, 59 kept their ionisation energies and adiabatic affinity within 0.05 eV (about 0.5% of an ionisation energy), and in 1 a value changed by over 0.2 eV or only one search found the ion. Of 57 with a transition metal, 54 kept their ionisation energies and adiabatic affinity within 0.05 eV (about 0.5% of an ionisation energy), and in none a value changed by over 0.2 eV or only one search found the ion.", "check_in_a_second_code": "Psi4 1.11 repeated ωB97M-V's single points for 56 small molecules drawn at random, from its own first guess and with no search for the electronic state. Of 99 adiabatic ionisation energies and affinities, 88 agree within 0.02 eV (about 0.2% of an ionisation energy, or 1% of an affinity), and 9 differ by over 0.1 eV. In 8 of those Psi4's total energies are the higher, as they would be if it stopped in a higher state. The median difference is 0.3 meV. ", "ionisation": {"vertical_ionisation_energy": {"eV": {"ωB97M-V": 8.45, "PBE0-D3(BJ)": 8.07, "r²SCAN-D4": 7.82, "B2GP-PLYP-D3(BJ)": 8.26, "CCSD(T)": 8.46}, "agreement": "They agree on its sign, and span 0.64 eV (8% of ωB97M-V's).", "of_which_eV": {"spin–orbit": 0.0}}, "adiabatic_ionisation_energy": {"eV": {"ωB97M-V": 7.77, "PBE0-D3(BJ)": 7.6, "r²SCAN-D4": 7.44, "B2GP-PLYP-D3(BJ)": 7.66, "CCSD(T)": 7.77}, "agreement": "They agree on its sign, and span 0.33 eV (4% of ωB97M-V's).", "of_which_eV": {"zero-point": 0.01, "spin–orbit": 0.0}}, "the_ion's_relaxation_from_the_neutral's_structure_in_ωB97M-V_eV": -0.69, "the_orbital_that_is_emptied_in_ωB97M-V": {"percent_on": {"C 2p": 77, "Y 4d": 6, "C 2s": 6}, "rms_radius_Å": 2.1, "without_that_electron_it_is_a": "doublet"}}, "attachment": {"vertical_electron_affinity": {"eV": {"ωB97M-V": 0.31, "PBE0-D3(BJ)": 0.5, "r²SCAN-D4": 0.53, "B2GP-PLYP-D3(BJ)": 0.43, "CCSD(T)": 0.47}, "agreement": "They agree on its sign, and span 0.22 eV (71% of ωB97M-V's).", "of_which_eV": {"spin–orbit": 0.0}}, "adiabatic_electron_affinity": {"eV": {"ωB97M-V": 0.52, "PBE0-D3(BJ)": 0.7, "r²SCAN-D4": 0.74, "B2GP-PLYP-D3(BJ)": 0.66, "CCSD(T)": 0.72}, "agreement": "They agree on its sign, and span 0.22 eV (42% of ωB97M-V's).", "of_which_eV": {"zero-point": 0.03, "spin–orbit": 0.0}}, "anion's_vertical_detachment_energy": {"eV": {"ωB97M-V": 0.62, "PBE0-D3(BJ)": 0.78, "r²SCAN-D4": 0.77, "B2GP-PLYP-D3(BJ)": 0.75, "CCSD(T)": 0.82}, "agreement": "They agree on its sign, and span 0.20 eV (32% of ωB97M-V's).", "of_which_eV": {"spin–orbit": 0.0}}, "the_ion's_relaxation_from_the_neutral's_structure_in_ωB97M-V_eV": -0.18, "the_extra_electron's_orbital_in_the_relaxed_anion_in_ωB97M-V": {"percent_on": {"Y 5s": 39, "Y 4d": 18, "beyond the free atoms' filled and partly filled shells": 36}, "rms_radius_Å": 2.9, "without_that_electron_it_is_a": "singlet"}}, "breaking": {"a_threshold_is": "The least energy that an electron has to bring, for two parts at rest in their lowest forms. An ion can appear later than that, since no barrier or rate of breaking is calculated, and attachment happens only at the molecule's resonances, which aren't calculated either. A negative threshold means that the step gives out energy. To break a bond into neutrals or an ion pair, an electron usually has to excite the molecule first, which can take several eV more than the energy given. Only the breaks that are listed were calculated, and another, such as one within a ligand or the loss of H2 or HX, may need less.", "breaks": [{"parts": [{"species": "YMe(OH)", "name": "hydroxo(methyl)yttrium", "spins": {"YMe(OH)": "doublet", "YMe(OH)⁺": "singlet", "YMe(OH)⁻": "singlet"}, "in_ωB97M-V_eV": {"adiabatic ionisation energy": 5.62, "adiabatic electron affinity": 0.83}}, {"species": "CH3", "name": "methyl radical", "spins": {"CH3": "doublet", "CH3⁺": "singlet", "CH3⁻": "singlet"}, "in_ωB97M-V_eV": {"adiabatic ionisation energy": 9.74, "adiabatic electron affinity": 0.05}}], "thresholds": [{"bond dissociation energy at 0 K": "YMe2(OH) → YMe(OH) + CH3", "eV": {"ωB97M-V": 2.86, "PBE0-D3(BJ)": 2.64, "r²SCAN-D4": 2.51, "B2GP-PLYP-D3(BJ)": 2.67, "CCSD(T)": 2.77}, "agreement": "They agree on its sign, and span 0.35 eV (12% of ωB97M-V's).", "of_which_eV": {"zero-point": -0.09, "spin–orbit": 0.0}}, {"dissociative ionisation": "e⁻ + YMe2(OH) → YMe(OH)⁺ + CH3 + 2 e⁻", "eV": {"ωB97M-V": 8.48, "PBE0-D3(BJ)": 8.32, "r²SCAN-D4": 8.16, "B2GP-PLYP-D3(BJ)": 8.39, "CCSD(T)": 8.51}, "agreement": "They agree on its sign, and span 0.35 eV (4% of ωB97M-V's).", "of_which_eV": {"zero-point": -0.05, "spin–orbit": 0.0}, "dissociation_energy_of_YMe2(OH)⁺_into_these_in_ωB97M-V_eV": 0.72}, {"dissociative ionisation": "e⁻ + YMe2(OH) → YMe(OH) + CH3⁺ + 2 e⁻", "eV": {"ωB97M-V": 12.59, "PBE0-D3(BJ)": 12.63, "r²SCAN-D4": 12.67, "B2GP-PLYP-D3(BJ)": 12.45, "CCSD(T)": 12.58}, "agreement": "They agree on its sign, and span 0.22 eV (2% of ωB97M-V's).", "of_which_eV": {"zero-point": -0.05, "spin–orbit": 0.0}, "dissociation_energy_of_YMe2(OH)⁺_into_these_in_ωB97M-V_eV": 4.83}, {"dissociative attachment": "e⁻ + YMe2(OH) → YMe(OH)⁻ + CH3", "eV": {"ωB97M-V": 2.03, "PBE0-D3(BJ)": 1.9, "r²SCAN-D4": 1.86, "B2GP-PLYP-D3(BJ)": 1.85, "CCSD(T)": 1.74}, "agreement": "They agree on its sign, and span 0.29 eV (14% of ωB97M-V's).", "of_which_eV": {"zero-point": -0.13, "spin–orbit": 0.0}, "dissociation_energy_of_YMe2(OH)⁻_into_these_in_ωB97M-V_eV": 2.55}, {"dissociative attachment": "e⁻ + YMe2(OH) → YMe(OH) + CH3⁻", "eV": {"ωB97M-V": 2.8, "PBE0-D3(BJ)": 2.71, "r²SCAN-D4": 2.64, "B2GP-PLYP-D3(BJ)": 2.72, "CCSD(T)": 2.72}, "agreement": "They agree on its sign, and span 0.16 eV (6% of ωB97M-V's).", "of_which_eV": {"zero-point": -0.12, "spin–orbit": 0.0}, "dissociation_energy_of_YMe2(OH)⁻_into_these_in_ωB97M-V_eV": 3.32}, {"ion pair": "e⁻ + YMe2(OH) → YMe(OH)⁺ + CH3⁻ + e⁻", "eV": {"ωB97M-V": 8.43, "PBE0-D3(BJ)": 8.39, "r²SCAN-D4": 8.29, "B2GP-PLYP-D3(BJ)": 8.44, "CCSD(T)": 8.46}, "agreement": "They agree on its sign, and span 0.17 eV (2% of ωB97M-V's).", "of_which_eV": {"zero-point": -0.08, "spin–orbit": 0.0}}]}, {"parts": [{"species": "YMe2", "name": "dimethylyttrium", "spins": {"YMe2": "doublet", "YMe2⁺": "singlet", "YMe2⁻": "singlet"}, "in_ωB97M-V_eV": {"adiabatic ionisation energy": 5.68, "adiabatic electron affinity": 0.9}}, {"species": "OH", "name": "hydroxyl radical", "spins": {"OH": "doublet", "OH⁺": "triplet", "OH⁻": "singlet"}, "in_ωB97M-V_eV": {"adiabatic ionisation energy": 12.98, "adiabatic electron affinity": 1.7}}], "thresholds": [{"bond dissociation energy at 0 K": "YMe2(OH) → YMe2 + OH", "eV": {"ωB97M-V": 5.5, "PBE0-D3(BJ)": 5.22, "r²SCAN-D4": 5.23, "B2GP-PLYP-D3(BJ)": 5.41, "CCSD(T)": 5.53}, "agreement": "They agree on its sign, and span 0.31 eV (6% of ωB97M-V's).", "of_which_eV": {"zero-point": -0.1, "spin–orbit": 0.0}}, {"dissociative ionisation": "e⁻ + YMe2(OH) → YMe2⁺ + OH + 2 e⁻", "eV": {"ωB97M-V": 11.18, "PBE0-D3(BJ)": 10.95, "r²SCAN-D4": 10.94, "B2GP-PLYP-D3(BJ)": 11.16, "CCSD(T)": 11.31}, "agreement": "They agree on its sign, and span 0.37 eV (3% of ωB97M-V's).", "of_which_eV": {"zero-point": -0.07, "spin–orbit": 0.0}, "dissociation_energy_of_YMe2(OH)⁺_into_these_in_ωB97M-V_eV": 3.42}, {"dissociative ionisation": "e⁻ + YMe2(OH) → YMe2 + OH⁺ + 2 e⁻", "eV": {"ωB97M-V": 18.48, "PBE0-D3(BJ)": 18.17, "r²SCAN-D4": 18.23, "B2GP-PLYP-D3(BJ)": 18.34, "CCSD(T)": 18.45}, "agreement": "They agree on its sign, and span 0.31 eV (2% of ωB97M-V's).", "of_which_eV": {"zero-point": -0.14, "spin–orbit": 0.0}, "dissociation_energy_of_YMe2(OH)⁺_into_these_in_ωB97M-V_eV": 10.71}, {"dissociative attachment": "e⁻ + YMe2(OH) → YMe2⁻ + OH", "eV": {"ωB97M-V": 4.6, "PBE0-D3(BJ)": 4.41, "r²SCAN-D4": 4.52, "B2GP-PLYP-D3(BJ)": 4.5, "CCSD(T)": 4.4}, "agreement": "They agree on its sign, and span 0.20 eV (4% of ωB97M-V's).", "of_which_eV": {"zero-point": -0.14, "spin–orbit": 0.0}, "dissociation_energy_of_YMe2(OH)⁻_into_these_in_ωB97M-V_eV": 5.12}, {"dissociative attachment": "e⁻ + YMe2(OH) → YMe2 + OH⁻", "eV": {"ωB97M-V": 3.8, "PBE0-D3(BJ)": 3.64, "r²SCAN-D4": 3.62, "B2GP-PLYP-D3(BJ)": 3.67, "CCSD(T)": 3.75}, "agreement": "They agree on its sign, and span 0.18 eV (5% of ωB97M-V's).", "of_which_eV": {"zero-point": -0.09, "spin–orbit": 0.0}, "dissociation_energy_of_YMe2(OH)⁻_into_these_in_ωB97M-V_eV": 4.32}, {"ion pair": "e⁻ + YMe2(OH) → YMe2⁺ + OH⁻ + e⁻", "eV": {"ωB97M-V": 9.48, "PBE0-D3(BJ)": 9.37, "r²SCAN-D4": 9.33, "B2GP-PLYP-D3(BJ)": 9.43, "CCSD(T)": 9.53}, "agreement": "They agree on its sign, and span 0.20 eV (2% of ωB97M-V's).", "of_which_eV": {"zero-point": -0.06, "spin–orbit": 0.0}}]}], "notes": ["In ωB97M-V the lowest dissociative ionisation here is e⁻ + YMe2(OH) → YMe(OH)⁺ + CH3 + 2 e⁻, at 8.48 eV. It's the lowest in the other methods too.", "In ωB97M-V the lowest dissociative attachment here is e⁻ + YMe2(OH) → YMe(OH)⁻ + CH3, at 2.03 eV. It's the lowest in the other methods too."]}, "structures": [{"species": "YMe2(OH)", "spin": "singlet", "in_ωB97X-D3(BJ)": {"parts": [{"part": "Y", "count": 1, "Hirshfeld_charge_e": 0.98}, {"part": "Me", "count": 2, "distances_Å": {"Y–C": 2.37}, "Hirshfeld_charge_e": -0.33}, {"part": "OH", "count": 1, "distances_Å": {"Y–O": 2.02}, "Hirshfeld_charge_e": -0.31}], "angles_degrees": {"C–Y–C": [115], "C–Y–O": [120]}, "zero_point_energy_eV": 2.138, "atoms_Å": "Y 0.000 0.000 0.000; C 0.227 -0.665 -2.264; H -0.310 -1.603 -2.468; H 1.258 -0.812 -2.611; H -0.208 0.082 -2.944; C -1.944 -0.794 1.098; H -2.780 -0.088 0.980; H -2.294 -1.745 0.672; H -1.844 -0.952 2.180; O 0.904 1.684 0.652; H 1.285 2.513 0.928"}}, {"species": "YMe2(OH)⁺", "spin": "doublet", "⟨S²⟩_in_ωB97M-V": 0.75, "starts_relaxed": {"by the learned potential": 22, "by DFT": 2}, "in_ωB97X-D3(BJ)": {"parts": [{"part": "Y", "count": 1, "Hirshfeld_charge_e": 1.14, "Hirshfeld_spin": 0.15}, {"part": "Me", "count": 1, "distances_Å": {"Y–C": 2.273}, "Hirshfeld_charge_e": -0.2, "Hirshfeld_spin": 0.01}, {"part": "Me", "count": 1, "distances_Å": {"Y–C": 2.685}, "Hirshfeld_charge_e": 0.28, "Hirshfeld_spin": 0.85}, {"part": "OH", "count": 1, "distances_Å": {"Y–O": 1.943}, "Hirshfeld_charge_e": -0.21, "Hirshfeld_spin": 0.0}], "angles_degrees": {"C–Y–C": [99], "C–Y–O": [103, 109]}, "zero_point_energy_eV": 2.145, "atoms_Å": "Y 0.000 0.000 0.000; C 0.971 -1.446 -1.460; H 0.250 -2.062 -2.015; H 1.659 -2.133 -0.952; H 1.574 -0.912 -2.205; C -0.977 -1.770 1.768; H -2.057 -1.676 1.824; H -0.552 -2.578 1.174; H -0.367 -1.304 2.541; O 1.389 0.901 1.017; H 2.187 1.253 1.412"}}, {"species": "YMe2(OH)⁻", "spin": "doublet", "⟨S²⟩_in_ωB97M-V": 0.75, "starts_relaxed": {"by the learned potential": 22, "by DFT": 2}, "in_ωB97X-D3(BJ)": {"parts": [{"part": "Y", "count": 1, "Hirshfeld_charge_e": 0.2, "Hirshfeld_spin": 0.9}, {"part": "Me", "count": 2, "distances_Å": {"Y–C": 2.404}, "Hirshfeld_charge_e": -0.42, "Hirshfeld_spin": 0.04}, {"part": "OH", "count": 1, "distances_Å": {"Y–O": 2.049}, "Hirshfeld_charge_e": -0.35, "Hirshfeld_spin": 0.01}], "angles_degrees": {"C–Y–C": [105], "C–Y–O": [109]}, "zero_point_energy_eV": 2.106, "atoms_Å": "Y 0.000 0.000 0.000; C -0.162 -0.254 -2.385; H -0.470 -1.277 -2.653; H 0.784 -0.059 -2.913; H -0.912 0.425 -2.817; C -2.235 -0.362 0.807; H -2.955 0.319 0.328; H -2.575 -1.386 0.590; H -2.336 -0.218 1.893; O 0.576 1.916 0.443; H 0.883 2.788 0.669"}}], "run_times": ["ωB97X-D3(BJ) relaxations of a neutral species, with its vibrations, and its single points in four functionals and with spin–orbit coupling, and its ions at that structure, its Hartree–Fock orbitals and its dipole in small fields, in PySCF, 5 runs (2 to 11 atoms): 21 to 894 s each on 4 vCPUs (AMD EPYC).", "CCSD(T) in a quadruple-zeta basis, in PySCF, 12 runs (7 to 11 atoms): 38 to 1,046 s each on 8 vCPUs (AMD EPYC, Intel Xeon).", "search over the ions' shapes, conformers and spins, with the learned potential OrbMol-v2, 4 runs (4 to 11 atoms): 24 to 40 s each on 4 vCPUs (AMD EPYC).", "ωB97X-D3(BJ) relaxations of a cation, with its vibrations, and its single points in four functionals and with spin–orbit coupling, in PySCF, 5 runs (2 to 11 atoms): 16 to 725 s each on 4 vCPUs (AMD EPYC).", "ωB97X-D3(BJ) relaxations of an anion, with its vibrations, and its single points in four functionals and with spin–orbit coupling, in PySCF, 5 runs (2 to 11 atoms): 16 to 661 s each on 4 vCPUs (AMD EPYC).", "search over shapes, conformers and spins, with the learned potential OrbMol-v2 (7 atoms): 23 s on 4 vCPUs (AMD EPYC).", "CCSD(T) in a quadruple-zeta basis, in PySCF, 6 runs (2 to 4 atoms): 8 to 14 s each on 4 vCPUs (AMD EPYC)."]}